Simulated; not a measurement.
{"formula": "Rb2HgSeBr6", "space_group": "I4/mmm", "property": "relaxed structure and formation energy", "method": {"name": "r²SCAN+rVV10", "program": "dft"}, "notes": ["A learned potential took the relaxation's first steps, and DFT finished it. No distortion of lower symmetry was looked for, except any that an order of spins or orbitals brings, so the crystal may be unstable against one.", "The values with spin–orbit coupling rest on a further run, with no atom moved. All the others leave it out.", "The hull is built from a list of measured and predicted phases of these elements, in the same method. Most of those were relaxed by a learned potential and then loosely by DFT, which in a few left the potential's cell as it was.", "A label such as Br1 counts that element's sites, in the structure's order.", "Our list of phases has no other structure of this formula, so none was compared.", "The gap of a halide in r²SCAN+rVV10 is typically 25 to 35% too narrow, by our tests."], "structure": {"cell": {"a": 7.853, "c": 11.351}, "sites": [["Rb", "4d", 0, 0.5, 0.25], ["Hg", "2a", 0, 0, 0], ["Se", "2b", 0, 0, 0.5], ["Br", "4e", 0, 0, 0.2204], ["Br", "8h", 0.268, 0.268, 0]], "relaxed_in": "r²SCAN+rVV10", "before_relaxation": {"source": "a calculated one from the Alexandria database", "space_group": "I4/mmm", "cell": {"a": 8.092, "c": 11.541}, "sites": [["Rb", "4d", 0, 0.5, 0.25], ["Hg", "2a", 0, 0, 0], ["Se", "2b", 0, 0, 0.5], ["Br", "4e", 0, 0, 0.2194], ["Br", "8h", 0.272, 0.272, 0]]}}, "values": {"formation_energy_eV_per_atom": -0.977, "energy_above_hull_meV_per_atom": 77, "cohesive_energy_eV_per_atom": 2.38, "band_gap_eV": 1.17, "gap_is_direct": false, "least_direct_gap_eV": 1.23, "density_g_per_cm3": 4.41, "volume_Å3_per_atom": 35.0, "magnetic_order": "none", "formation_energy_with_spin_orbit_eV_per_atom": -0.975, "band_gap_with_spin_orbit_eV": 1.18, "least_direct_gap_with_spin_orbit_eV": 1.24, "dimensions_of_bonding": 3, "is_polar": false, "nearest_neighbours_Å": {"Hg–Br": 2.5, "Se–Br": 2.58, "Rb–Br": 3.94}, "neighbours": {"Rb": "12 Br (4 at 3.94 and 8 at 3.98 Å) [RbBr₁₂ cuboctahedron]", "Hg": "6 Br (2 at 2.50 and 4 at 2.98 Å, the nearest two 180° apart)", "Se": "4 Br at 2.58 Å [SeBr₄ square]", "Br1": "1 Hg at 2.50 Å and 4 Rb at 3.94 Å", "Br2": "1 Se at 2.58 Å, 1 Hg at 2.98 Å (Se–Br–Hg 180°) and 4 Rb at 3.98 Å"}, "lowest_mixture_of_other_formulas": [{"formula": "RbHgBr3", "space_group": "Pnma", "share_of_atoms": 0.5, "formation_energy_eV_per_atom": -1.157, "structure_is_by_analogy": true}, {"formula": "Rb2SeBr6", "space_group": "Fm-3m", "share_of_atoms": 0.45, "formation_energy_eV_per_atom": -1.057, "structure_is_by_analogy": true}, {"formula": "Se", "share_of_atoms": 0.05}], "energy_above_that_mixture_meV_per_atom": 77}, "notes_on_the_results": {"notes": ["Through its 6 Br, Hg shares corners with 4 Se. Through its 4 Br, Se shares corners with 4 Hg. That count leaves out Rb.", "The formation energy is relative to bcc Rb, solid Hg, trigonal Se and solid Br₂.", "No moments survive from a start with parallel spins.", "The band gap is indirect, from the zone-boundary point k = (0, 0, 1) to a point near k = (0.46, 0, 0). The least direct gap lies at a point near k = (0.57, 0, 0). Here k is in the reciprocal axes of the conventional cell."], "on_the_method": {"known_error": "On compounds with a large volume per atom in our tests, it missed measured formation enthalpies by 0.06 eV per atom and volumes by 1.7% on average. Its competing phases and elements may have used any of our builds. Put on one zero, their energies agreed within 0.13 meV per atom in nine of ten, but about one magnetic run in fifty ended in another state."}}, "run_times": {"relaxation_and_ground_state": ["The learned potential PET-MAD, first guess at the structure, which DFT may not use (10 atoms): 14 s on 4 vCPUs (AMD EPYC).", "r²SCAN+rVV10 single point, 2 runs (10 atoms): 8 s (16 k-points) and 10 s (3×3×3 k-mesh, spin-polarised) on 4 vCPUs (Intel Xeon).", "r²SCAN+rVV10 relaxation (10 atoms, 3×3×3 k-mesh, 7 steps): 15 s on 4 vCPUs (Intel Xeon).", "r²SCAN+rVV10 relaxation (10 atoms, 5×5×5 k-mesh, 4 steps): 7 s on 16 vCPUs (AMD EPYC).", "r²SCAN+rVV10 single point with band energies, 3 runs (10 atoms, 3×3×3 k-mesh): from 12 s (bands at 12 k-points) to 23 s (bands at 41 k-points) on 4 vCPUs (Intel Xeon), summing to 52 s.", "r²SCAN+rVV10+SOC single point with band energies (10 atoms, 16 k-points, bands at 12 k-points): 8 s on 16 vCPUs (Intel Xeon).", "Together these used 11 vCPU-minutes."]}}